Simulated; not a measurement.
{"formula": "SmOBr", "space_group": "P4/nmm", "property": "electronic permittivity and Born charges", "method": {"name": "HSE06 perturbation theory, with the ions held, on the structure from r²SCAN+rVV10", "program": "our DFT code", "known_error": "In our tests of HSE06 on 19 crystals without moments, the electronic permittivity was typically 2% from the measured one, and at worst 35% too low, but no tested crystal had 4f in the core."}, "notes": ["The indices and the reflectance, at normal incidence, hold well below the gap and above the vibrations, and the polarisability is by Clausius and Mossotti's relation. A single permittivity is a mean over directions, and the single index and the reflectance follow from the mean electronic permittivity. The principal indices are listed lowest first, and the birefringence is their spread.", "Tensors have x along a and y in the plane of a and b, and a Born tensor is that of the atom at its site's listed position, with a row for each direction of the field.", "The structure's stability wasn't tested in HSE06.", "The remaining notes are on the crystal's structure and ground state.", "Sm is calculated as trivalent, with its 4f electrons held in the core, so their moment and levels are left out. Its PAW file is pslibrary's, regenerated with an added f projector that was set by agreement with VASP.", "Sm's empty 4f level may really lie below the conduction band, and narrow the gap.", "The gap in r²SCAN+rVV10 is usually too narrow, unless a real 4f level lies inside it."], "structure": {"origin_choice": 2, "cell": {"a": 3.94, "c": 7.909}, "sites": [["Sm", "2c", 0.25, 0.25, 0.1479], ["O", "2a", 0.75, 0.25, 0], ["Br", "2c", 0.25, 0.25, 0.6531]], "relaxed_in": "r²SCAN+rVV10", "starting_structure": "a measured one from the Crystallography Open Database"}, "values": {"electronic_permittivity": 4.07, "refractive_index": 2.02, "principal_refractive_indices": [1.948, 2.051, 2.051], "birefringence": 0.103, "reflectance_below_the_gap": 0.114, "electronic_polarisability_Å3_per_formula_unit": 7.41, "electronic_permittivity_tensor": [[4.21, 0, 0], [0, 4.21, 0], [0, 0, 3.8]], "born_charges_e": [{"site": "Sm", "mean": 3.95, "tensor": [[4.3, 0, 0], [0, 4.3, 0], [0, 0, 3.26]]}, {"site": "O", "mean": -2.64, "tensor": [[-2.87, 0, 0], [0, -2.87, 0], [0, 0, -2.17]]}, {"site": "Br", "mean": -1.31, "tensor": [[-1.43, 0, 0], [0, -1.43, 0], [0, 0, -1.09]]}]}, "ground_state": {"method": "r²SCAN+rVV10", "program": "our DFT code", "energy_above_hull_meV_per_atom": 0, "magnetic_order_without_4f_moments": "none"}, "run_times": {"this_property": ["Our DFT code, HSE06 single point (6 atoms, 18 k-points): 6 s on 16 vCPUs (AMD EPYC).", "Our DFT code, HSE06 DFPT permittivity and Born charges with their ground state (6 atoms, 18 k-points, 288-point k-mesh for the field's response in a reduced basis, 360-point k-mesh for the sum of the electric susceptibility, 3×3×3 k-mesh for the exact exchange in that response): 5.4 min on 32 vCPUs (Intel Xeon).", "Together these used 2.9 vCPU-hours."]}}